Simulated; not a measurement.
{"formula": "Ti5Al2Sn", "space_group": "I4/mmm", "property": "optical response and colour of a metal", "method": {"name": "r²SCAN", "program": "dft", "known_error": "In our tests on 21 metals, its reflectance near 633 nm missed the measured one by 4 percentage points in the median, but by 19 to 28 in copper, TiN and AuAl₂, and in an earlier test by 38 in VN."}, "notes": ["The spectrum is that of independent particles, without local fields or spin–orbit coupling. The free electrons' damping isn't calculated, but taken as 0.1 eV. The transitions between bands are smeared by 0.1 eV, and their lifetimes, which would smooth peaks and dips, are left out.", "A reflectance is a flat surface's at normal incidence, and the colour is that of its mirror reflection in daylight. They and ε are means over polarisations. The film is free-standing and has that mean ε, and the sunlight is AM1.5G. The sphere is far smaller than the wavelength, and a value for a range is a mean over photon energy.", "These are the figures of the magnetic order that is given, and can change much with that order. The plasma energy and colour can be far off if the moments are false.", "The lowest plasmon is taken as the first energy at which ε₁ rises through zero with an ε₂ under 2, or under 5 if that zero is sharp. The strongest peak of energy loss can lie far higher. Over 8 eV ε₁ often grazes zero, so the plasmon can be many eV wide, and another zero could have counted. Its energy hasn't been tested against measurement."], "caution": "The crystal's structure or ground state is in some doubt; see the notes after the results.", "values": {"unscreened_plasma_energy_of_free_electrons_eV": 2.74, "least_unscreened_plasma_energy_over_polarisations_eV": 2.21, "polarisation_of_plasmon_and_onset": "across c", "lowest_plasmon_eV": 16.86, "interband_onset_eV": null, "reflectance_percent": {"450 nm": 52, "550 nm": 51, "633 nm": 53, "650 nm": 54}, "permittivity_at_633_nm": {"ε1": -1.4, "ε2": 17}, "interband_ε2": {"0.5 eV": 66, "0.75 eV": 56, "1 eV": 42, "1.25 eV": 33, "1.5 eV": 29, "2 eV": 17, "3 eV": 13, "5 eV": 7.4}, "plasmonic_quality_−ε1/ε2_at_633_nm": 0.08, "colour_CIELAB": {"L*": 77, "a*": 0, "b*": -1, "C*": 1}, "sunlight_absorbed_by_an_opaque_piece_percent": 42, "daylight_through_a_10_nm_film_percent": 25, "width_of_hyperbolic_range_eV": 0.0, "absorption_of_a_small_sphere_in_water_um2_per_um3": {"400 to 700 nm": 16, "700 to 1350 nm": 4.9}, "mean_interband_ε2_from_800_to_2500_nm": 44}, "structure": {"cell": {"a": 4.05, "c": 16.57}, "sites": [["Ti", "2a", 0, 0, 0], ["Ti", "8g", 0, 0.5, 0.1311], ["Al", "4e", 0, 0, 0.2489], ["Sn", "2b", 0, 0, 0.5]], "relaxed_in": "r²SCAN", "starting_structure": "a calculated one from the Alexandria database"}, "ground_state": {"method": "r²SCAN", "program": "dft", "energy_above_hull_meV_per_atom": 12, "magnetic_order": "antiferromagnetic", "kind_of_order_is_decided_in_this_method": false}, "notes_on_the_results": {"notes": ["The free electrons' plasma energy is 2.74 eV (3.0 across c and 2.2 along c). The plasmon is given for light polarised across c, where the crystal conducts best. That polarisation's ε₁ first rises through zero at 0.54 eV, but with an ε₂ of 63 that is too damped to count as a plasmon. The lowest zero that is sharp, or has little loss, is the plasmon at 16.86 eV.", "Up to 8 eV, the mean ε₂ of the transitions between bands has a local peak of 11 at 6.0 eV. For light polarised across c, the ε₂ of the transitions between bands is already over 1 at 0.3 eV, the lowest energy that is looked at, so no onset is given. A clear window, in which it stays under 1 just above the plasmon, is looked for only where the plasmon lies under 5 eV.", "At 633 nm, by axis, ε is 0.41 + 16i across c and −4.9 + 18i along c. Depending on the polarisation, it reflects 50% across c and 58% along c, a contrast of 8 points.", "The absorption of a small sphere of it in water has no strong, clear peak between 0.5 and 5 eV, but rises to 57 μm² per μm³ by 5 eV. The sphere's plasmon needs ε₁ near −3.5 and a small ε₂.", "From 4.33 eV to 5.00 eV, ε₁ is negative for one polarisation and positive for another, and that is the widest of several such stretches. But to count as hyperbolic it has to be larger in size than ε₂ in both, and no such range is 0.05 eV wide. Within that stretch it comes nearest at 4.59 eV, where ε is −0.74 + 8.9i across c and 0.76 + 9.2i along c.", "The remaining notes are on the crystal's structure and ground state.", "The magnetic order is undecided, since the lowest states are too close to rank with confidence. DFT often gives a metal weak moments that the real one lacks, so this one's may not be real."]}, "run_times": {"this_property": ["r²SCAN single point with independent-particle optics (8 atoms, 784 k-points, 66 empty bands, k·p interpolation between the k-points, spin-polarised): 10 min on 16 vCPUs (AMD EPYC)."]}}